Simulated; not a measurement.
{"step": "Mo(PhMe)2* → Mo(PhMe)* + PhMe*", "covered_by": "PhMe*, 2 in the cell, or 1.1 a nm²", "abbreviations": {"PhMe": "toluene, C7H8"}, "face": "Mo(110)", "about": "Part of a network of reactions for the thermal atomic layer deposition of Mo on itself. The slab was cut from the crystal at rev-vdW-DF2's lattice (a = 3.149 Å), and is 6.7 Å thick, with its lowest 50% of atoms held. In rev-vdW-DF2's tests of this slab with Cl, CO and an adatom, a finer k-mesh than the energies' moved an energy of adsorption by up to 0.03 eV (1.5%), a wider cell (where the site was the same) by 0.02 eV (0.8%), and more held layers by 0.02 eV (0.9%), where the percentages are of those energies' mean size. ", "method": "Plane-wave PAW DFT in our DFT code. rev-vdW-DF2 made the structures and vibrations, from starts that learned potentials proposed, and r²SCAN+rVV10, optB88-vdW and RPBE are single points on those structures. optB88-vdW is close kin to rev-vdW-DF2, so their agreement shows little. RPBE has no dispersion, so it binds large fragments too weakly, to the slab and to each other. A star marks what is adsorbed. Energies are electronic, with no zero-point energy unless they say so. PET-MAD ran with D3 dispersion. The slab is Mo100, with its lowest 50 atoms held, in a cell of 1.75 nm² by 27.5 Å, with a dipole correction. Its k-mesh is 2×2 shifted for structures and 3×3 for energies, which are extrapolated from a Gaussian smearing of 0.2 eV. Each energy had a search for lower electronic states. rev-vdW-DF2's also tested for a magnet, and the other methods have spin only where it found one. In a bond or a structure the slab's atoms are marked (s) and the layer's (l), and z is from the slab's highest atom under the layer alone. Atoms count as bonded within 1.22 times the sum of their covalent radii plus 0.1 Å, and hollows of different stacking aren't told apart. Wavenumbers are with the slab held still, so by the reduced mass the stretch of a bond to one of its atoms is too low, by up to about half where that atom is much the lighter. The layer is held still too, so the stretch of a heavy atom's bond to one of its light atoms can be several times too low. The layer's copies are spectators, and whatever the equation names is added to them. Every structure has that same count, which stay whole on the slab but are arranged anew, and its energy is taken against the layer alone, as its own search arranged it, which needn't be the lowest way. What is added can squeeze the spectators into the rest of a small cell, which can cost more than on a wide face at this coverage. Only a metal atom that is added, bare or in a complex, may bond to spectators, and not if one of its ligands is their like. Any other bond to one counts as another species, and so as another step. Whether such a layer would form, or last at a process's temperature, isn't tested here. Each reactant and product is at its lowest found, in a cell of its own with the whole layer. But Mo(PhMe)2* was sought by landing the free molecule, so a lower form may lie behind a barrier. A path may pass through such a form, and the values still count from the given one.", "the_layer_alone_in_rev-vdW-DF2": {"copies_by_their_bonds": {"C to 1 Mo (×3); C to 2 Mo (×2); C to 3 Mo": 2}}, "search": "The learned potential PET-MAD began 64 scans, and refined the lowest. Another search began from a low pose of Mo(PhMe)2* that DFT had relaxed. DFT tried only the lowest few paths, and a lower one may exist. Moves between sites, of the spectators too, are taken to be faster than the step.", "known_errors": ["Against 15 barriers of small molecules on Ru, Rh, Ir and NiAl, derived from measurements (three are those of functionals that match molecular beams, one of them RPBE), the mean absolute error was 0.41 eV (46% of the mean size) in rev-vdW-DF2, 0.50 (55%) in r²SCAN+rVV10, 0.35 (39%) in optB88-vdW and 0.16 (18%) in RPBE. On average rev-vdW-DF2 put the 7 from the gas 0.56 eV (77%) too low, the 5 splittings on the surface 0.29 eV (31%) too low and the 3 recombinations 0.28 eV (22%) too high. In rev-vdW-DF2, 29 differences between them of over 0.2 eV (0.87 on average) were 58% off, and 86% had the right sign. So rev-vdW-DF2 missed our pass mark (0.2 eV and 25%, with differences under 50% off and 85% right in sign). RPBE met it. Trends between faces are barely tested. No measured case had a halogen, a precursor or a large ligand, or was on Mo or a silicide.", "In all 26 whole reactions that were checked against tabulated enthalpies (of metal halides, carbonyls and RuO₄), all four methods put the way from the gaseous precursor to the film too far uphill, by a mean 1.6 to 1.9 eV a molecule (47% to 57% of the mean size). Their spread doesn't show this error, and how it's shared among the steps is unknown.", "That check is of clean faces. Among spectators only two values were checked, water's binding among O on Ru and CO's barrier to burning among O on Rh (with 0.44 of a layer, against the measured 0.5), and the mean absolute error was 0.18 eV (20% of the mean size) in rev-vdW-DF2, 0.33 (37%) in r²SCAN+rVV10, 0.18 (21%) in optB88-vdW and 0.27 (30%) in RPBE. These are too few for a pass.", "A lower arrangement may exist. A fragment that is no step's reactant has seldom had such a start.", "It found one for 1 of the 2 that had none.", "In 14 random cases with no spin in the narrower cells, VASP's r²SCAN+rVV10 gave the saddles' heights over their two ends within 0.008 eV of this program's on average (1.0% of their mean size), and 0.04 eV at worst."], "outcome": "On the lowest proposed path DFT couldn't converge this step's saddle, so the barrier is only an estimate, which may be too high or too low. The top is no stationary point: DFT relaxed it with its reacting coordinates held where PET-MAD's path was highest, and with springs on any other bond within the adsorbate that was about to part. ", "in_rev-vdW-DF2": {"apart": {"Mo(PhMe)2*": "C to 1 Mo (×3); C to 3 Mo; C to 2 Mo"}, "at_the_top": {"bonds_to_the_slab_Å": {"C6–Mo(s)": [2.2], "C7–Mo(s)": [2.47, 2.65], "C9–Mo(s)": [2.21], "C11–Mo(s)": [2.38, 2.53], "C13–Mo(s)": [2.27], "C15–Mo(s)": [2.59, 2.61]}, "own_bonds_Å": {"C2–C6": 1.51, "C6–C7": 1.47, "Mo1–C9": 2.19, "C7–C9": 1.46, "C9–H10": 1.15, "Mo1–C11": 2.57, "C9–C11": 1.5, "C11–C13": 1.48, "C6–C15": 1.46, "C13–C15": 1.43, "Mo1–C21": 2.19, "C17–C21": 1.5, "Mo1–C22": 2.2, "C21–C22": 1.43, "Mo1–C24": 2.21, "C22–C24": 1.43, "Mo1–C26": 2.21, "C24–C26": 1.43, "Mo1–C28": 2.21, "C26–C28": 1.43, "Mo1–C30": 2.2, "C21–C30": 1.44, "C28–C30": 1.43}, "bader_charge_e": -1.02, "bader_charges_e": {"Mo1": 1.03, "C2": 0.03, "C6": -0.16, "C7": -0.22, "C9": -0.43, "C11": -0.36, "C13": -0.19, "C15": -0.17, "C17": 0.04, "C21": -0.12, "C22": -0.15, "C24": -0.14, "C26": -0.14, "C28": -0.14, "C30": -0.15}, "work_function_eV": {"the_layer_alone": 3.99, "with_it": 3.58}, "wavenumbers_cm-1": "23 30 38 46 64 86 100 114 141 173 177 185 218 238 273 305 328 344 377 396 406 437 439 456 481 519 527 540 562 570 597 622 641 664 732 762 773 787 801 813 817 829 841 843 887 928 955 965 968 978 1002 1014 1021 1036 1075 1106 1113 1114 1186 1196 1250 1259 1264 1298 1323 1342 1362 1362 1391 1397 1409 1410 1420 1429 1431 1455 1474 2466 2617 2858 2920 2929 2936 2978 2988 3004 3033 3053 3076 3079 3083 3098 3106", "to_the_nearest_spectators_Å": ["H25–H(l) 2.27", "H27–H(l) 2.80"]}}, "notes": ["The clean face's top is no saddle.", "In RPBE the reactant lies above the free molecule at this structure, so barriers and rates from that state mean little there."], "doubts": ["The barrier to getting through the layer from the gas has no estimate here, and may be what limits this step."], "run_times": ["a search for a fragment's layers with the learned potential PET-MAD (175 atoms): 1,630 s on 16 vCPUs (AMD EPYC).", "anneals by molecular dynamics, and relaxations with a learned potential, and not DFT (130 atoms): 56 s on one shared H100.", "relaxations with a learned potential, and not DFT (130 atoms): 2 s on one shared H100.", "rev-vdW-DF2 relaxation of a slab in our DFT code, 4 runs (130 atoms): 280 to 447 s each on 16 vCPUs (AMD EPYC).", "rev-vdW-DF2 single point on a slab in our DFT code, with a search for lower electronic states, 2 runs (130 atoms): 139 to 724 s each on 16 vCPUs (AMD EPYC, Intel Xeon).", "a search for a fragment's poses with the learned potential PET-MAD (131 atoms): 1,387 s on 16 vCPUs (AMD EPYC).", "a search for a step's saddles with the learned potential PET-MAD, 3 runs (131 to 161 atoms): 6,162 to 7,615 s each on 16 vCPUs (AMD EPYC, Intel Xeon).", "a search for a fragment's poses among spectators with the learned potential PET-MAD (161 atoms): 562 s on 16 vCPUs (AMD EPYC).", "rev-vdW-DF2 search for a saddle and its ends in our DFT code, with the learned potential PET-MAD choosing the steps (161 atoms): 9,610 s on 16 vCPUs (Intel Xeon).", "a run of our DFT code that needed more memory, 3 runs (130 to 161 atoms): 296 to 11,087 s each on 16 vCPUs (AMD EPYC, Intel Xeon).", "rev-vdW-DF2 single point on a slab in our DFT code, with a search for lower electronic states, 2 runs (130 to 161 atoms): 259 to 484 s each on 32 vCPUs (AMD EPYC, Intel Xeon).", "r²SCAN+rVV10 single point on a slab in our DFT code, with a search for lower electronic states, 2 runs (130 to 161 atoms): 358 to 475 s each on 16 vCPUs (AMD EPYC).", "optB88-vdW single point on a slab in our DFT code, with a search for lower electronic states, 2 runs (130 to 161 atoms): 108 to 137 s each on 16 vCPUs (AMD EPYC).", "RPBE single point on a slab in our DFT code, with a search for lower electronic states, 2 runs (130 to 161 atoms): 120 to 236 s each on 16 vCPUs (AMD EPYC, Intel Xeon).", "rev-vdW-DF2 search for a saddle and its ends in our DFT code, with the learned potential PET-MAD choosing the steps (161 atoms): 12,854 s on 32 vCPUs (Intel Xeon).", "rev-vdW-DF2 relaxation of a held top in our DFT code, with the learned potential PET-MAD choosing the steps (161 atoms): 864 s on 16 vCPUs (Intel Xeon).", "rev-vdW-DF2 force constants of an adsorbate by finite differences in our DFT code, 6 runs (161 atoms): 1,156 to 3,051 s each on 16 vCPUs (AMD EPYC, Intel Xeon)."]}